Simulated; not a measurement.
{"formula": "Pd14AuGe", "space_group": "Amm2", "property": "relaxed structure and formation energy", "method": {"name": "r²SCAN", "program": "dft", "known_error": "On alloys and other crystals with few anions or none in our tests, it missed measured formation enthalpies by 0.05 eV per atom and volumes by 1.5% on average. Its competing phases and elements may have used any of our builds. Put on one zero, their energies agreed within 0.13 meV per atom in nine of ten, but about one magnetic run in fifty ended in another state."}, "notes": ["A learned potential took the relaxation's first steps, and DFT finished it. No distortion of lower symmetry was looked for, except any that an order of spins or orbitals brings, so the crystal may be unstable against one.", "The values with spin–orbit coupling rest on a further run, with no atom moved and the spins started along c. All the others leave it out.", "The hull is built from a list of measured and predicted phases of these elements, in the same method. Most of those were relaxed by a learned potential and then loosely by DFT, which in a few left the potential's cell as it was.", "In our tests the cohesive energies of 22 transition metals missed by 0.4 eV per atom on average, and a compound carries its elements' errors in proportion.", "The states at the Fermi level are averaged over about 0.1 eV.", "A label such as Pd1 counts that element's sites, in the structure's order.", "The formation energy is relative to fcc Pd (ferromagnetic in r²SCAN, unlike the real metal; the moments lower that metal by about 10 meV per Pd atom), fcc Au and diamond Ge.", "Our list of phases has no other structure of this formula, so none was compared."], "caution": "Some of these results are doubtful; see the notes after them.", "values": {"formation_energy_eV_per_atom": -0.071, "energy_above_hull_meV_per_atom": 60, "cohesive_energy_eV_per_atom": 4.11, "band_gap_eV": 0.0, "states_at_fermi_level_per_eV_per_atom": 1.2, "unenhanced_sommerfeld_coefficient_mJ_per_K2_per_mol_of_atoms": 2.84, "density_g_per_cm3": 12.1, "volume_Å3_per_atom": 15.09, "magnetic_order": "ferromagnetic", "kind_of_order_is_decided_in_this_method": false, "net_moment_μB_per_formula_unit": 3.3, "formation_energy_with_spin_orbit_eV_per_atom": -0.073, "band_gap_with_spin_orbit_eV": 0.0, "states_at_fermi_level_with_spin_orbit_per_eV_per_atom": 1.27, "dimensions_of_bonding": 3, "is_polar": true, "nearest_neighbours_Å": {"Pd–Ge": 2.73, "Pd–Pd": 2.74, "Pd–Au": 2.75}, "neighbours": {"Pd1, Pd2 and Pd5": "12 Pd at 2.75 to 2.82 Å [anticuboctahedron]", "Pd3": "11 Pd at 2.75 to 2.80 Å and 1 Au at 2.79 Å [cuboctahedron]", "Pd4": "1 Ge at 2.73 Å and 11 Pd at 2.74 to 2.82 Å [cuboctahedron]", "Pd6": "2 Ge at 2.74 and 2.79 Å, 2 Au at 2.75 and 2.78 Å and 8 Pd at 2.75 to 2.81 Å [anticuboctahedron]", "Pd7": "10 Pd at 2.74 to 2.82 Å, 1 Ge at 2.75 Å and 1 Au at 2.78 Å [cuboctahedron]", "Au": "10 Pd (2 at 2.75, 6 at 2.78 and 2 at 2.79 Å) and 2 Ge at 2.79 Å [anticuboctahedron]", "Ge": "10 Pd at 2.73 to 2.79 Å and 2 Au at 2.79 Å [anticuboctahedron]"}, "lowest_mixture_of_other_formulas": [{"formula": "Pd5Ge", "space_group": "C2/m", "share_of_atoms": 0.375, "formation_energy_eV_per_atom": -0.31, "structure_is_from": "the Materials Project"}, {"formula": "Pd", "share_of_atoms": 0.375}, {"formula": "Pd3Au", "space_group": "Pm-3m", "share_of_atoms": 0.25, "formation_energy_eV_per_atom": -0.055, "structure_is_from": "the Materials Project"}], "energy_above_that_mixture_meV_per_atom": 60}, "structure": {"cell": {"a": 9.067, "b": 5.578, "c": 9.546}, "sites": [["Pd", "2a", 0, 0, 0], ["Pd", "2a", 0, 0, 0.5006], ["Pd", "4c", 0.2459, 0, 0.1677], ["Pd", "4c", 0.2543, 0, 0.67], ["Pd", "4d", 0, 0.2488, 0.7507], ["Pd", "4e", 0.5, 0.248, 0.0841], ["Pd", "8f", 0.252, 0.2469, 0.9178], ["Au", "2b", 0.5, 0, 0.3331], ["Ge", "2b", 0.5, 0, 0.836]], "relaxed_in": "r²SCAN", "before_relaxation": {"source": "a calculated one from the Alexandria database", "space_group": "Amm2", "cell": {"a": 9.157, "b": 5.63, "c": 9.628}, "sites": [["Pd", "2a", 0, 0, 0], ["Pd", "2a", 0, 0, 0.5004], ["Pd", "4c", 0.2464, 0, 0.1683], ["Pd", "4c", 0.2536, 0, 0.6701], ["Pd", "4d", 0, 0.2489, 0.7505], ["Pd", "4e", 0.5, 0.2484, 0.086], ["Pd", "8f", 0.2521, 0.247, 0.9184], ["Au", "2b", 0.5, 0, 0.335], ["Ge", "2b", 0.5, 0, 0.8363]]}}, "notes_on_the_results": {"notes": ["The magnetic order is undecided, since the lowest states are too close to rank with confidence. DFT often gives a metal weak moments that the real one lacks, so this one's may not be real."]}, "run_times": {"relaxation_and_ground_state": ["The learned potential PET-MAD, first guess at the structure, which DFT may not use (16 atoms): 14 s on 4 vCPUs (AMD EPYC).", "r²SCAN single point, 2 runs (16 atoms): 53 s (48 k-points, spin-polarised) and 58 s (144 k-points, light settings) on 4 vCPUs (Intel Xeon).", "r²SCAN single point, 15 runs: from 17 s (16 atoms, 128 k-points, spin-polarised, light settings) to 4.3 min (32 atoms, 480 k-points, spin-polarised) on 16 vCPUs (Intel Xeon), summing to 19 min.", "r²SCAN relaxation (16 atoms, 180 k-points, spin-polarised, 6 steps): 2.1 min on 16 vCPUs (Intel Xeon).", "r²SCAN single point with band energies (16 atoms, 960 k-points, bands at 188 k-points, spin-polarised): 4.1 min on 16 vCPUs (Intel Xeon).", "r²SCAN single point with density of states (16 atoms, 108 k-points, 864-point k-mesh for the density of states, spin-polarised): 1.9 min on 16 vCPUs (Intel Xeon).", "r²SCAN+SOC single point with density of states (16 atoms, 108 k-points, 864-point k-mesh for the density of states): 4.0 min on 16 vCPUs (Intel Xeon).", "Together these used 8.3 vCPU-hours."]}}